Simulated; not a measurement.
{"formula": "PtAu2Sn2Sb2", "space_group": "C2/m", "property": "Bader charges", "method": {"name": "r²SCAN, with Bader's analysis of the density", "program": "our DFT code", "known_error": "In our tests on over 100 crystals, our DFT code's and VASP's mean charges of an element differed by 0.01 e in the median, and by about 0.3 e at most, in perchlorates, where our DFT code's match a calculation with all the electrons."}, "notes": ["A Bader charge is not an oxidation state: in a salt it's usually smaller, and in an alloy it also counts how the atoms share the space.", "Our own script averages the atoms' charges, and gives any maximum of the density on a bond between two like atoms of a non-metal or metalloid to those atoms.", "Electrons between the atoms, as in an electride, count as an atom's unless the density has a maximum there.", "The values leave out spin–orbit coupling."], "structure": {"cell": {"a": 12.838, "b": 4.296, "c": 7.016, "beta": 122.46}, "sites": [["Pt", "2a", 0, 0, 0], ["Au", "4i", 0.2702, 0, 0.285], ["Sn", "4i", 0.373, 0, 0.0255], ["Sb", "4i", 0.1028, 0, 0.4525]], "relaxed_in": "r²SCAN", "starting_structure": "a calculated one from the Alexandria database"}, "values": {"mean_charges_e": {"Pt": -0.93, "Au": -0.68, "Sn": 0.76, "Sb": 0.39}, "mean_basin_volumes_Å3": {"Pt": 22.5, "Au": 24.1, "Sn": 21.4, "Sb": 24.9}}, "ground_state": {"method": "r²SCAN", "program": "our DFT code", "energy_above_hull_meV_per_atom": 77, "magnetic_order": "none"}, "run_times": {"this_property": ["Our DFT code, r²SCAN single point with Bader charges (7 atoms, 576 k-points): 14 s on 16 vCPUs (AMD EPYC)."]}}